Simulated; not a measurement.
{"formula": "Li2CuSn2", "space_group": "I4_1/amd", "property": "Seebeck coefficient against doping and temperature", "of": {"carriers": "holes"}, "method": {"name": "Boltzmann equation at a constant relaxation time, on HSE06's bands with spin–orbit coupling, as our own script fitted them to its levels and r²SCAN's", "program": "The DFT code and BoltzTraP2 26.3.1", "known_error": "In our tests on five undoped semimetals at 300 K, it had the wrong sign in two, and missed the measured coefficients by 8 to 79 μV/K, while it gave another, Fe₂VAl, a false gap of about 1 eV. In later tests with the DFT code on ScAs and WSi₂, whose bands overlap by over 1 eV, it had the right signs, and missed their small coefficients by up to 7 μV/K. Our only test on a doped crystal whose bands overlap by over 0.1 eV in r²SCAN was Cu₃SbSe₄, which is really a semiconductor, and there it missed measured coefficients by up to 370 μV/K."}, "notes": ["Each mass is that of one parabolic band with as many holes and the same conductivity or Seebeck coefficient. Those are of the holes alone, and count the undoped crystal's own among them.", "The values without an axis are for grains of all orientations side by side.", "While one sign of carrier conducts, the coefficient depends on how the relaxation time changes with energy, and not on its length. The second set of values has scattering in proportion to the density of states, which in doped crystals missed measurements by more, nearly always falling short, and sometimes had the wrong sign. Among undoped semimetals it had the measured sign in CoSi, NbP, NbAs, TaAs and ScAs, but on r²SCAN's bands not in Fe₂VAl.", "Doping only moves the Fermi level in the static crystal's bands, which is crude at 10²¹ per cm³. Phonon drag and polarons are left out, and whether the crystal can be so doped or so heated isn't calculated."], "caution": "Some of these results are doubtful; see the notes after them.", "structure": {"origin_choice": 2, "cell": {"a": 4.422, "c": 19.245}, "sites": [["Li", "8e", 0, 0.25, 0.0487], ["Cu", "4a", 0, 0.75, 0.125], ["Sn", "8e", 0, 0.25, 0.1984]], "relaxed_in": "r²SCAN", "starting_structure": "a calculated one from the Materials Project"}, "values": {"seebeck_coefficient_microvolt_per_K": null}, "ground_state": {"method": "r²SCAN", "program": "dft", "energy_above_hull_meV_per_atom": 0, "magnetic_order": "none"}, "notes_on_the_results": {"notes": ["The interpolation misses further points by about 13 meV and puts a band edge 68 meV beyond every calculated level, which is more than our check allows. So the figures are only a guide, and aren't counted as this crystal's values.", "The bands are r²SCAN's, corrected by a fit to HSE06's own levels at 48 k-points. Near the edges the fit misses a point that is left out of it by about 13 meV, on average.", "The bands have an overlap of 4.02 eV, against an overlap of 3.59 eV in r²SCAN with spin–orbit coupling. A narrow gap or an overlap can change much with the method, and these results with it.", "Within 0.3 eV of their top, the valence bands have maxima at a point near k = (0, 0, 0.21) (2 valleys) and at Γ (one valley, 0.26 eV lower). Here k is in the reciprocal axes of the conventional cell. Valleys with a barrier of under 15 meV between them count as one.", "BoltzTraP2 interpolated the bands from 692 k-points that symmetry leaves distinct, and misses further points in and around the overlap by about 13 meV.", "If the real crystal has a gap, even HSE06 may leave it too narrow or closed, since the structure was relaxed without one, which can move the bonds that set it.", "The undoped crystal's own electrons and holes change the coefficient by 10 μV/K or more up to 10²⁰ per cm³ at 300 K, up to 10²¹ at 600 K and up to 10²¹ at 900 K, and the second set's often at heavier doping and lower temperature too. Those values hang on the overlap, and on giving electrons and holes the same relaxation time.", "The undoped values hang on the overlap, and the coefficient above all on the assumption that electrons and holes have the same relaxation time. At 900 K the two sets disagree even in its sign, so the bands alone don't settle it.", "The highest power factor is sought among the dopings of 10¹⁷ to 10²¹ per cm³ that give the coefficient the carriers' own sign, and leave the Fermi level within 0.5 eV of the overlap. At 300, 600 and 900 K it is still rising at one of those limits. At 300, 600 and 900 K its coefficient is under 100 μV/K in size, so the carriers' own conduction of heat would leave a poor thermoelectric."]}, "run_times": {"this_property": ["r²SCAN+SOC single point with band energies, 11 runs (10 atoms, 400 k-points): from 13 s (bands at 30 k-points) to 45 s (bands at 88 k-points) on 16 vCPUs (Intel Xeon), summing to 4.4 min.", "Gaussian-process model of a hybrid's correction to the bands, 4 runs: 1 s each on 4 vCPUs (Intel Xeon), summing to 4 s.", "HSE06+SOC single point with band energies, 3 runs (10 atoms, 25 k-points, light settings): from 59 s (bands at 12 k-points) to 1.9 min (bands at 18 k-points) on 16 vCPUs (Intel Xeon), summing to 4.0 min.", "BoltzTraP2, band interpolation and Boltzmann transport (10 atoms, 21 bands, 692 irreducible k-points): 24 s on 4 vCPUs (Intel Xeon).", "BoltzTraP2, band interpolation and search for valleys (10 atoms, 21 bands, 692 irreducible k-points): 13 s on 4 vCPUs (Intel Xeon).", "Together these used 2.3 vCPU-hours."]}}